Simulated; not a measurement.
{"formula": "Li3TlIn2O6", "space_group": "C2/m", "property": "effective masses", "method": {"name": "r²SCAN without spin–orbit coupling or phonons, as the bare bands' conductivity masses, averaged over each edge's carriers at 300 K", "program": "The DFT code and BoltzTraP2 26.3.1", "known_error": "In our tests against HSE06 with spin–orbit coupling, r²SCAN's mean masses were 8% off for the electrons of 12 semiconductors and 13% off for the holes of nine, which were mostly too light."}, "notes": ["A carrier's mass is the harmonic mean over directions.", "The distance to the next band is the least at one k-point, among the states within 0.1 eV of the edge.", "Coordinates of k are in the reciprocal axes of the conventional cell.", "The remaining notes are on the crystal's structure and ground state.", "The gap of an oxide of Zn, Cd, In or tetravalent Sn in r²SCAN is often half the real one."], "caution": "Some of these results are doubtful; see the notes after them.", "structure": {"cell": {"a": 5.559, "b": 9.675, "c": 5.337, "beta": 109.87}, "sites": [["Li", "2a", 0, 0, 0], ["Li", "4g", 0, 0.3248, 0], ["Tl", "2d", 0, 0.5, 0.5], ["In", "4h", 0, 0.1663, 0.5], ["O", "4i", 0.2327, 0, 0.7428], ["O", "8j", 0.2479, 0.1734, 0.2573]], "relaxed_in": "r²SCAN", "starting_structure": "a calculated one from the Alexandria database"}, "values": {"electron_mass_mₑ": 0.37, "electron_masses_by_direction_mₑ": {"along b": 0.34, "at 7° from a": 0.35, "at 7° from the normal to the ab plane": 0.41}, "electron_density_of_states_mass_mₑ": 0.36, "effective_density_of_conduction_states_at_300_K_per_cm3": 5.4e+18, "conduction_bottom_at": "Γ", "distance_to_the_next_conduction_band_eV": 3.75, "hole_mass_mₑ": 2.4, "hole_masses_by_direction_mₑ": {"at 2° from c": 1.7, "at 2° from the normal to the bc plane": 3.0, "along b": 3.3}, "hole_density_of_states_mass_mₑ": 9.1, "effective_density_of_valence_states_at_300_K_per_cm3": 6.9e+20, "valence_top_at": "near k = (0.49, 0.05, −0.65)", "distance_to_the_next_valence_band_eV": 0.0}, "ground_state": {"method": "r²SCAN", "program": "dft", "energy_above_hull_meV_per_atom": 31, "magnetic_order": "none"}, "notes_on_the_results": {"notes": ["HSE06 puts the valence top at zone-boundary point k = (0, 1, 0), so the holes' masses may differ from these."]}, "run_times": {"this_property": ["r²SCAN single point with band energies, 5 runs (12 atoms, 80 k-points): from 4 s (bands at 270 k-points) to 5 s (bands at 320 k-points) on 16 vCPUs, summing to 23 s.", "r²SCAN single point with band energies (12 atoms, 80 k-points, bands at 1 k-point): 6 s on 4 vCPUs (Intel Xeon).", "BoltzTraP2, band interpolation and Boltzmann transport (12 atoms, 6 bands, 649 irreducible k-points): 11 s on 4 vCPUs (AMD EPYC).", "Together these used 7.3 vCPU-minutes."]}}